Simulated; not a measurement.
{"formula": "HfZr2InN", "space_group": "P4/mmm", "property": "relaxed structure and formation energy", "method": {"name": "r²SCAN", "program": "dft", "known_error": "On compounds other than oxides and halides in our tests, it missed measured formation enthalpies by 0.06 eV per atom and volumes by 1.6% on average. Its competing phases and elements may have used any of our builds. Put on one zero, their energies agreed within 0.13 meV per atom in nine of ten, but about one magnetic run in fifty ended in another state."}, "notes": ["A learned potential took the relaxation's first steps, and DFT finished it. No distortion of lower symmetry was looked for, except any that an order of spins or orbitals brings, so the crystal may be unstable against one.", "The values with spin–orbit coupling rest on a further run, with no atom moved. All the others leave it out.", "The hull is built from a list of measured and predicted phases of these elements, in the same method. Most of those were relaxed by a learned potential and then loosely by DFT, which in a few left the potential's cell as it was.", "In our tests the cohesive energies of 22 transition metals missed by 0.4 eV per atom on average, and a compound carries its elements' errors in proportion.", "The states at the Fermi level are averaged over about 0.1 eV.", "Our list of phases has no other structure of this formula, so none was compared."], "caution": "Some of these results are doubtful; see the notes after them.", "values": {"formation_energy_eV_per_atom": -0.927, "energy_above_hull_meV_per_atom": 100, "cohesive_energy_eV_per_atom": 5.91, "band_gap_eV": 0.0, "states_at_fermi_level_per_eV_per_atom": 0.69, "unenhanced_sommerfeld_coefficient_mJ_per_K2_per_mol_of_atoms": 1.64, "density_g_per_cm3": 8.95, "volume_Å3_per_atom": 18.17, "magnetic_order": "none", "formation_energy_with_spin_orbit_eV_per_atom": -0.93, "band_gap_with_spin_orbit_eV": 0.0, "states_at_fermi_level_with_spin_orbit_per_eV_per_atom": 0.69, "dimensions_of_bonding": 3, "is_polar": false, "nearest_neighbours_Å": {"Hf–N": 2.15, "Zr–N": 2.3, "Zr–In": 3.15}, "neighbours": {"Hf": "2 N at 2.15 Å (180° apart), 8 Zr at 3.15 Å and 4 In at 3.25 Å", "Zr": "2 N at 2.30 Å (180° apart), 4 Hf at 3.15 Å, 4 In at 3.15 Å and 4 Zr at 3.25 Å", "In": "8 Zr at 3.15 Å and 4 Hf at 3.25 Å [cuboctahedron]", "N": "2 Hf at 2.15 Å and 4 Zr at 2.30 Å [NHf₂Zr₄ octahedron]"}, "lowest_mixture_of_other_formulas": [{"formula": "Zr3InN", "space_group": "Cmcm", "share_of_atoms": 0.667, "formation_energy_eV_per_atom": -1.06, "structure_is_by_analogy": true}, {"formula": "Hf3InN", "space_group": "Cmcm", "share_of_atoms": 0.333, "formation_energy_eV_per_atom": -0.962, "structure_is_by_analogy": true}], "energy_above_that_mixture_meV_per_atom": 100}, "structure": {"cell": {"a": 4.601, "c": 4.292}, "sites": [["Hf", "1a", 0, 0, 0], ["Zr", "2e", 0, 0.5, 0.5], ["In", "1c", 0.5, 0.5, 0], ["N", "1b", 0, 0, 0.5]], "relaxed_in": "r²SCAN", "before_relaxation": {"source": "a calculated one from the Alexandria database", "space_group": "P4/mmm", "cell": {"a": 4.609, "c": 4.316}, "sites": [["Hf", "1a", 0, 0, 0], ["Zr", "2e", 0, 0.5, 0.5], ["In", "1c", 0.5, 0.5, 0], ["N", "1b", 0, 0, 0.5]]}}, "notes_on_the_results": {"notes": ["In a separate calculation of its elastic constants at 0 K, a strain lowered the structure's energy, so it came out mechanically unstable. These values are for it undistorted.", "The formation energy is relative to hcp Hf, ω-Zr (lower in r²SCAN than its usual form), tetragonal In and N₂ molecules.", "No lower state came from starting with parallel or opposed spins. The first, coarse run had moments, which died in the relaxation."]}, "run_times": {"relaxation_and_ground_state": ["The learned potential PET-MAD, first guess at the structure, which DFT may not use (5 atoms): 16 s on 4 vCPUs (AMD EPYC).", "r²SCAN single point, 13 runs: from 5 s (5 atoms, 360 k-points, light settings) to 23 s (10 atoms, 180 k-points, spin-polarised, light settings) on 4 vCPUs, summing to 2.6 min.", "r²SCAN relaxation, 2 runs (5 atoms, 384 k-points, spin-polarised, 5 steps): 16 to 23 s each on 4 vCPUs (AMD EPYC).", "r²SCAN single point with band energies (5 atoms, 490 k-points, bands at 229 k-points): 10 s on 4 vCPUs (AMD EPYC).", "r²SCAN single point with density of states (5 atoms, 250 k-points, 2,000-point k-mesh for the density of states): 15 s on 4 vCPUs (Intel Xeon).", "r²SCAN+SOC single point with density of states (5 atoms, 250 k-points, 2,000-point k-mesh for the density of states): 13 s on 16 vCPUs (Intel Xeon).", "Together these used 19 vCPU-minutes."]}}